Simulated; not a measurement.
{"formula": "La3AcCu2O8", "space_group": "P4mm", "property": "relaxed structure and formation energy", "method": {"name": "r²SCAN", "program": "dft", "known_error": "On oxides and halides in our tests, it missed measured formation enthalpies by 0.07 eV per atom and volumes by 1% on average."}, "notes": ["A learned potential took the relaxation's first steps, and DFT finished it. No distortion of lower symmetry was looked for, except any that an order of spins or orbitals brings, so the crystal may be unstable against one.", "The values with spin–orbit coupling rest on a further run, with no atom moved and the spins started along c. All the others leave it out.", "The hull is built from a list of measured and predicted phases of these elements, in the same method. Most of those were relaxed by a learned potential and then loosely by DFT, which in a few left the potential's cell as it was.", "In our tests the cohesive energies of 22 transition metals missed by 0.4 eV per atom on average, and a compound carries its elements' errors in proportion.", "A label such as La1 counts that element's sites, in the structure's order.", "The formation energy is relative to double hcp La, fcc Cu, fcc Ac and O₂ molecules.", "Our list of phases has no other structure of this formula, so none was compared.", "Actinium has no stable isotope, so this crystal is radioactive.", "Its gap is called direct or indirect in the zone of the magnetic cell, which is twice as large as the crystal's primitive cell and folds its bands.", "r²SCAN can choose the wrong magnetic order, or give one to a crystal that really has none."], "caution": "Some of these results are doubtful; see the notes after them.", "structure": {"cell": {"a": 4.014, "c": 12.772}, "sites": [["La", "1a", 0, 0, 0], ["La", "1a", 0, 0, 0.2922], ["La", "1b", 0.5, 0.5, 0.4919], ["Cu", "1a", 0, 0, 0.6365], ["Cu", "1b", 0.5, 0.5, 0.1464], ["Ac", "1b", 0.5, 0.5, 0.7919], ["O", "2c", 0.5, 0, 0.1468], ["O", "2c", 0.5, 0, 0.3925], ["O", "2c", 0.5, 0, 0.6383], ["O", "2c", 0.5, 0, 0.9002]], "relaxed_in": "r²SCAN", "before_relaxation": {"source": "a guess, made by putting other elements into another crystal's structure, and relaxing or resizing it with learned potentials", "space_group": "P4mm", "cell": {"a": 4.01, "c": 12.64}, "sites": [["La", "1a", 0, 0, 0], ["La", "1a", 0, 0, 0.2911], ["La", "1b", 0.5, 0.5, 0.4929], ["Cu", "1a", 0, 0, 0.6357], ["Cu", "1b", 0.5, 0.5, 0.1471], ["Ac", "1b", 0.5, 0.5, 0.789], ["O", "2c", 0.5, 0, 0.1462], ["O", "2c", 0.5, 0, 0.3924], ["O", "2c", 0.5, 0, 0.6386], ["O", "2c", 0.5, 0, 0.8981]]}}, "values": {"formation_energy_eV_per_atom": -2.851, "energy_above_hull_meV_per_atom": 11, "cohesive_energy_eV_per_atom": 6.13, "band_gap_eV": 0.09, "gap_is_direct": false, "least_direct_gap_eV": 0.56, "density_g_per_cm3": 7.25, "volume_Å3_per_atom": 14.7, "magnetic_order": "antiferromagnetic", "kind_of_order_is_decided_in_this_method": true, "net_moment_μB_per_formula_unit": 0.0, "formation_energy_with_spin_orbit_eV_per_atom": -2.852, "band_gap_with_spin_orbit_eV": 0.12, "dimensions_of_bonding": 3, "is_polar": true, "nearest_neighbours_Å": {"Cu–O": 2.01, "La–O": 2.37, "Ac–O": 2.44}, "neighbours": {"La1, La2 and La3": "8 O (4 at 2.37 to 2.38 and 4 at 2.73 to 2.75 Å) [LaO₈ cube]", "Cu1 and Cu2": "4 O at 2.01 Å [CuO₄ square]", "Ac": "8 O (4 at 2.44 and 4 at 2.81 Å) [AcO₈ cube]", "O1": "2 Cu at 2.01 Å (180° apart) and 4 La (2 at 2.73 and 2 at 2.75 Å)", "O2": "4 La (2 at 2.37 and 2 at 2.38 Å)", "O3": "2 Cu at 2.01 Å (179° apart), 2 La at 2.74 Å and 2 Ac at 2.81 Å", "O4": "2 La at 2.38 Å and 2 Ac at 2.44 Å"}, "shortest_distances_of_other_pairs_Å": {"La–Cu": 3.39, "Cu–Ac": 3.46, "La–La": 3.73, "La–Ac": 3.83}, "lowest_mixture_of_other_formulas": [{"formula": "La2CuO4", "space_group": "I4/mmm", "share_of_atoms": 0.75, "formation_energy_eV_per_atom": -2.874, "structure_is_from": "the Materials Project"}, {"formula": "Ac2CuO4", "space_group": "I4/mmm", "share_of_atoms": 0.25, "formation_energy_eV_per_atom": -2.829, "structure_is_from": "our own calculations"}], "energy_above_that_mixture_meV_per_atom": 11}, "notes_on_the_results": {"notes": ["Through its 8 O, La1 shares a face with 1 La, edges with 4 La, 4 Cu and 4 Ac, and corners with 4 La. Through its 8 O, La2 shares a face with 1 La, edges with 8 La and 4 Cu, and corners with 4 La. Through its 8 O, La3 shares a face with 1 Ac, edges with 8 La and 4 Cu, and corners with 4 Ac. Through its 4 O, Cu1 shares edges with 4 La and 4 Ac, and corners with 4 Cu (Cu–O–Cu 179°). Through its 4 O, Cu2 shares edges with 8 La, and corners with 4 Cu (Cu–O–Cu 180°). Through its 8 O, Ac shares a face with 1 La, edges with 4 La, 4 Cu and 4 Ac, and corners with 4 La.", "The relaxed crystal is itself among the listed phases, one built by analogy with a form of La₃NdCu₂O₈.", "Without a U, the gap in r²SCAN of a compound with moments on an open d shell can be several times too narrow."]}, "run_times": {"relaxation_and_ground_state": ["The learned potential PET-MAD, first guess at the structure, which DFT may not use (14 atoms): 10 s on 4 vCPUs (AMD EPYC).", "r²SCAN single point, 9 runs: from 45 s (14 atoms, 100 k-points, light settings) to 2.9 min (28 atoms, 50 k-points, spin-polarised, light settings) on 4 vCPUs (Intel Xeon), summing to 16 min.", "r²SCAN single point, 11 runs (spin-polarised): from 56 s (28 atoms, 75 k-points, light settings) to 6.0 min (28 atoms, 100 k-points) on 16 vCPUs (Intel Xeon), summing to 27 min.", "r²SCAN relaxation, with its SCF unconverged (14 atoms, 243 k-points, spin-polarised): 3.0 min on 16 vCPUs (Intel Xeon).", "r²SCAN relaxation, 4 runs (spin-polarised): from 3.4 min (14 atoms, 243 k-points, 5 steps) to 11 min (14 atoms, 243 k-points, 8 steps) on 16 vCPUs (Intel Xeon), summing to 30 min.", "r²SCAN single point with band energies, 4 runs (28 atoms, spin-polarised): from 61 s (32 k-points, bands at 11 k-points) to 3.0 min (100 k-points, bands at 38 k-points) on 16 vCPUs (Intel Xeon), summing to 8.5 min.", "r²SCAN+SOC single point with band energies (28 atoms, 32 k-points, bands at 11 k-points): 7.5 min on 16 vCPUs (Intel Xeon).", "Together these used 21 vCPU-hours."]}}